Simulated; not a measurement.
{"formula": "Hf2Zn3In3", "space_group": "Pmmm", "property": "optical response and colour of a metal", "method": {"name": "r²SCAN", "program": "dft", "known_error": "In our tests on 21 metals, its reflectance near 633 nm missed the measured one by 4 percentage points in the median, but by 19 to 28 in copper, TiN and AuAl₂, and in an earlier test by 38 in VN."}, "notes": ["The spectrum is that of independent particles, without local fields or spin–orbit coupling. The free electrons' damping isn't calculated, but taken as 0.1 eV. The transitions between bands are smeared by 0.1 eV, and their lifetimes, which would smooth peaks and dips, are left out.", "A reflectance is a flat surface's at normal incidence, and the colour is that of its mirror reflection in daylight. They and ε are means over polarisations. The film is free-standing and has that mean ε, and the sunlight is AM1.5G. The sphere is far smaller than the wavelength, and a value for a range is a mean over photon energy.", "The lowest plasmon is taken as the first energy at which ε₁ rises through zero with an ε₂ under 2, or under 5 if that zero is sharp. The strongest peak of energy loss can lie far higher. Over 8 eV ε₁ often grazes zero, so the plasmon can be many eV wide, and another zero could have counted. Its energy hasn't been tested against measurement."], "values": {"unscreened_plasma_energy_of_free_electrons_eV": 5.27, "least_unscreened_plasma_energy_over_polarisations_eV": 4.92, "polarisation_of_plasmon_and_onset": "along a", "lowest_plasmon_eV": 13.29, "interband_onset_eV": null, "reflectance_percent": {"450 nm": 58, "550 nm": 56, "633 nm": 55, "650 nm": 55}, "permittivity_at_633_nm": {"ε1": 10, "ε2": 29}, "interband_ε2": {"0.5 eV": 11, "0.75 eV": 7.9, "1 eV": 9.4, "1.25 eV": 13, "1.5 eV": 16, "2 eV": 28, "3 eV": 19, "5 eV": 13}, "colour_CIELAB": {"L*": 80, "a*": 0, "b*": -1, "C*": 2}, "sunlight_absorbed_by_an_opaque_piece_percent": 45, "daylight_through_a_10_nm_film_percent": 16, "width_of_hyperbolic_range_eV": 0.0, "absorption_of_a_small_sphere_in_water_um2_per_um3": {"400 to 700 nm": 10, "700 to 1350 nm": 5.7}, "mean_interband_ε2_from_800_to_2500_nm": 11}, "structure": {"cell": {"a": 4.188, "b": 4.231, "c": 8.447}, "sites": [["Hf", "2q", 0, 0, 0.2443], ["Zn", "1b", 0.5, 0, 0], ["Zn", "2t", 0.5, 0.5, 0.2363], ["In", "1d", 0.5, 0, 0.5], ["In", "1e", 0, 0.5, 0], ["In", "1g", 0, 0.5, 0.5]], "relaxed_in": "r²SCAN", "starting_structure": "a calculated one from the Alexandria database"}, "ground_state": {"method": "r²SCAN", "program": "dft", "energy_above_hull_meV_per_atom": 11, "magnetic_order": "none"}, "notes_on_the_results": {"notes": ["The free electrons' plasma energy is 5.27 eV (5.5 along a, 5.3 along b and 4.9 along c). The plasmon is given for light polarised along a, where the crystal conducts best. That polarisation's ε₁ first rises through zero at 1.08 eV, but with an ε₂ of 10 that is too damped to count as a plasmon. The lowest zero that is sharp, or has little loss, is the plasmon at 13.29 eV.", "Up to 8 eV, the mean ε₂ of the transitions between bands has a local peak of 28 at 2.0 eV. For light polarised along a, the ε₂ of the transitions between bands is already over 1 at 0.3 eV, the lowest energy that is looked at, so no onset is given. A clear window, in which it stays under 1 just above the plasmon, is looked for only where the plasmon lies under 5 eV.", "Between 0.5 and 5 eV, a small sphere of it in water absorbs with its most prominent peak at 1.01 eV, where its cross-section for each volume is 8.7 μm² per μm³ and ε is −4.3 + 10i for the polarisation that absorbs most. By 5 eV that cross-section has risen further, to 41. The sphere's plasmon needs ε₁ near −3.5 and a small ε₂.", "From 2.50 eV to 2.74 eV, ε₁ is negative for one polarisation and positive for another, and that is the widest of several such stretches. But to count as hyperbolic it has to be larger in size than ε₂ in both, and no such range is 0.05 eV wide. Within that stretch it comes nearest at 2.60 eV, where ε is 1.6 + 22i along a, 0.90 + 26i along b and −2.0 + 26i along c."]}, "run_times": {"this_property": ["r²SCAN single point with independent-particle optics (8 atoms, 384 k-points, 192-point k-mesh for the optics, 120 bands, k·p interpolation between the k-points): 73 s on 4 vCPUs (AMD EPYC)."]}}